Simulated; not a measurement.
{"formula": "Ba2PdAu4Ge3", "space_group": "P-4m2", "property": "optical response and colour of a metal", "method": {"name": "r²SCAN", "program": "dft", "known_error": "In our tests on 21 metals, its reflectance near 633 nm missed the measured one by 4 percentage points in the median, but by 19 to 28 in copper, TiN and AuAl₂, and in an earlier test by 38 in VN."}, "notes": ["The spectrum is that of independent particles, without local fields or spin–orbit coupling. The free electrons' damping isn't calculated, but taken as 0.1 eV. The transitions between bands are smeared by 0.1 eV, and their lifetimes, which would smooth peaks and dips, are left out.", "A reflectance is a flat surface's at normal incidence, and the colour is that of its mirror reflection in daylight. They and ε are means over polarisations. The film is free-standing and has that mean ε, and the sunlight is AM1.5G. The sphere is far smaller than the wavelength, and a value for a range is a mean over photon energy. The dip is the lowest clear local minimum from 390 to 750 nm, and its place is only rough.", "r²SCAN puts the filled d bands of Au too high, so any transitions from them begin too low, in a true metal by some tenths of an eV.", "The lowest plasmon is taken as the first energy at which ε₁ rises through zero with an ε₂ under 2, or under 5 if that zero is sharp. The strongest peak of energy loss can lie far higher. Over 8 eV ε₁ often grazes zero, so the plasmon can be many eV wide, and another zero could have counted. Its energy hasn't been tested against measurement."], "values": {"unscreened_plasma_energy_of_free_electrons_eV": 3.94, "least_unscreened_plasma_energy_over_polarisations_eV": 2.34, "polarisation_of_plasmon_and_onset": "across c", "lowest_plasmon_eV": 11.58, "interband_onset_eV": null, "reflectance_percent": {"450 nm": 55, "550 nm": 55, "633 nm": 48, "650 nm": 46}, "permittivity_at_633_nm": {"ε1": 4.6, "ε2": 18}, "dip_in_reflectance": {"wavelength_nm": 690, "reflectance_percent": 44}, "interband_ε2": {"0.5 eV": 66, "0.75 eV": 32, "1 eV": 24, "1.25 eV": 15, "1.5 eV": 14, "2 eV": 19, "3 eV": 7.8, "5 eV": 6.4}, "colour_CIELAB": {"L*": 78, "a*": -4, "b*": 0, "C*": 4}, "sunlight_absorbed_by_an_opaque_piece_percent": 43, "daylight_through_a_10_nm_film_percent": 24, "width_of_hyperbolic_range_eV": 0.0, "absorption_of_a_small_sphere_in_water_um2_per_um3": {"400 to 700 nm": 20, "700 to 1350 nm": 8.3}, "mean_interband_ε2_from_800_to_2500_nm": 26}, "structure": {"cell": {"a": 4.637, "c": 10.546}, "sites": [["Ba", "2g", 0, 0.5, 0.2437], ["Pd", "1a", 0, 0, 0], ["Au", "1c", 0.5, 0.5, 0.5], ["Au", "1d", 0, 0, 0.5], ["Au", "2g", 0, 0.5, 0.8689], ["Ge", "1b", 0.5, 0.5, 0], ["Ge", "2g", 0, 0.5, 0.623]], "relaxed_in": "r²SCAN", "starting_structure": "a calculated one from the Alexandria database"}, "ground_state": {"method": "r²SCAN", "program": "dft", "energy_above_hull_meV_per_atom": 91, "magnetic_order": "none"}, "notes_on_the_results": {"notes": ["The free electrons' plasma energy is 3.94 eV (4.5 across c and 2.3 along c). The plasmon is given for light polarised across c, where the crystal conducts best. That polarisation's ε₁ first rises through zero at 1.45 eV, but with an ε₂ of 16 that is too damped to count as a plasmon. The lowest zero that is sharp, or has little loss, is the plasmon at 11.58 eV.", "Up to 8 eV, the mean ε₂ of the transitions between bands has a local peak of 19 at 2.2 eV. For light polarised across c, the ε₂ of the transitions between bands is already over 1 at 0.3 eV, the lowest energy that is looked at, so no onset is given. A clear window, in which it stays under 1 just above the plasmon, is looked for only where the plasmon lies under 5 eV.", "Between 0.5 and 5 eV, a small sphere of it in water absorbs with its most prominent peak at 3.88 eV, where its cross-section for each volume is 58 μm² per μm³ and ε is −1.1 + 5.1i for the polarisation that absorbs most. The sphere's plasmon needs ε₁ near −3.5 and a small ε₂.", "From 3.03 eV to 3.88 eV, ε₁ is negative for one polarisation and positive for another, and that is the widest of several such stretches. But to count as hyperbolic it has to be larger in size than ε₂ in both, and no such range is 0.05 eV wide. Within that stretch it comes nearest at 3.67 eV, where ε is −2.2 + 6.2i across c and 3.2 + 8.9i along c."]}, "run_times": {"this_property": ["r²SCAN single point with independent-particle optics (10 atoms, 256 k-points, 128-point k-mesh for the optics, 160 bands, k·p interpolation between the k-points): 4.3 min on 4 vCPUs (Intel Xeon)."]}}